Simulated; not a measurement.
{"formula": "Ta2NiRuSn2", "space_group": "I-42d", "property": "dielectric response", "method": {"name": "r²SCAN perturbation theory, at 0 K", "program": "dft"}, "notes": ["In our tests on crystals that have gaps under 1.5 eV and no Pb or Bi, the electronic permittivity was up to 40% off.", "The indices and the reflectance, at normal incidence, hold well below the gap and above the vibrations, and the polarisability is by Clausius and Mossotti's relation. A single permittivity is a mean over directions, and the single index and the reflectance follow from the mean electronic permittivity. The principal indices are listed lowest first, and the birefringence is their spread.", "Tensors have x along a and y in the plane of a and b, and a Born tensor is that of the atom at its site's listed position, with a row for each direction of the field.", "The listed frequencies are harmonic, at Γ and transverse, with each degenerate set given once. Stability away from Γ wasn't calculated.", "The static permittivity is for a cell that keeps its shape, so it leaves out any part from a piezoelectric strain.", "The values leave out spin–orbit coupling.", "The remaining notes are on the crystal's structure and ground state.", "In an intermetallic compound, boride, carbide or silicide of a transition metal, the gap in r²SCAN can be too wide as well as too narrow."], "caution": "Some of these results are doubtful; see the notes after them.", "values": {"static_permittivity": 30.4, "electronic_permittivity": 21.3, "ionic_permittivity": 9.07, "refractive_index": 4.62, "principal_refractive_indices": [4.614, 4.619, 4.619], "birefringence": 0.005, "reflectance_below_the_gap": 0.415, "electronic_polarisability_Å3_per_formula_unit": 23.3, "static_permittivity_tensor": [[30.2, 0, 0], [0, 30.2, 0], [0, 0, 30.7]], "electronic_permittivity_tensor": [[21.3, 0, 0], [0, 21.3, 0], [0, 0, 21.3]], "born_charges_e": [{"site": "Ta", "mean": 4.14, "tensor": [[4.02, 0, 0], [0, 4.19, -0.24], [0, -0.68, 4.22]]}, {"site": "Ni", "mean": -4.46, "tensor": [[-4.48, 0.18, 0], [-0.18, -4.48, 0], [0, 0, -4.41]]}, {"site": "Ru", "mean": -6.94, "tensor": [[-6.85, -0.17, 0], [0.17, -6.85, 0], [0, 0, -7.12]]}, {"site": "Sn", "mean": 1.56, "tensor": [[1.57, 0, 0], [0, 1.55, -0.03], [0, -0.21, 1.55]]}], "infrared_active_frequencies_cm-1": [99, 101, 139, 144, 153, 157, 170, 171, 220, 230, 233, 237, 239, 250], "permittivity_that_each_adds": [0.01, 0.01, 0.01, 0.0, 0.0, 0.0, 1.01, 0.62, 0.2, 0.05, 1.36, 4.46, 1.16, 0.19], "other_optical_frequencies_cm-1": [84, 102, 109, 121, 156, 193, 203, 211, 236, 256], "highest_polar_longitudinal_frequency_cm-1": 277}, "structure": {"cell": {"a": 6.077, "c": 12.111}, "sites": [["Ta", "8d", 0.2524, 0.25, 0.125], ["Ni", "4a", 0, 0, 0], ["Ru", "4b", 0, 0, 0.5], ["Sn", "8d", 0.7621, 0.25, 0.125]], "relaxed_in": "r²SCAN", "starting_structure": "a calculated one from the Open Quantum Materials Database"}, "ground_state": {"method": "r²SCAN", "program": "dft", "energy_above_hull_meV_per_atom": 0, "magnetic_order": "none"}, "notes_on_the_results": {"notes": ["The k-mesh may be coarse for the vibrations. It wasn't refined further, since a small error in their forces would change the static permittivity by under 4%.", "The least direct gap is only 0.74 eV in r²SCAN, whose gaps are usually too narrow, so the electronic permittivity and the figures that grow with it may be too large. In our tests r²SCAN's ε∞ was 7% above measurement in GaAs, but 29% in Cu₂O, whose band edge has d states.", "Of the 9.07 that the ions add to the mean permittivity, 4.46 comes from the vibration at 237 cm⁻¹ (kinetic energy 55% Ni, 22% Ru and 19% Sn), 1.36 from that at 233 cm⁻¹ (60% Ru and 31% Sn) and 1.16 from that at 239 cm⁻¹ (73% Ni and 22% Sn). The lowest vibration that adds 0.1 or more is at 170 cm⁻¹ (50% Sn and 46% Ta), and adds 1.01. The polar vibrations' mean frequency, weighted by what each adds and taken over inverse squares, is 219 cm⁻¹.", "The lowest optical vibration's kinetic energy is 63% Ta and 37% Sn, and the highest one's 50% Ni and 49% Ru."], "on_the_method": {"known_error": "In our tests against measurements, in r²SCAN, electronic permittivities over 5, in transition metals' compounds, were typically 16% too high (12 crystals), and static ones from 20 to 40 were 16% off (20, mostly measured at room temperature)."}}, "run_times": {"this_property": ["r²SCAN DFPT Γ-point phonons, permittivity and Born charges with their ground state (12 atoms, 200 k-points, further k-points of its own for the field's response): 2.8 min on 16 vCPUs (Intel Xeon)."]}}